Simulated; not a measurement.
{"material": "amorphous Ni₄₆Co₃₈B₁₆", "nominal_atomic_percent": {"B": 16.0, "Co": 38.0, "Ni": 46.0}, "how_its_cells_were_made": "The learned potential PET-OMat-S 1.0 cooled 4 melts of about 100 atoms (starting temperature 2700 to 2800 K) at 73 to 78 K/ps, with its pressure corrected to DFT's, to 45% of their starting temperature, and then to 300 K in a few ps. VASP, in r²SCAN at one k-point, with collinear spin from a ferromagnetic start, then relaxed each glass's atoms and volume at 0 K. So fast a quench leaves more disorder than a real glass has, and the composition may really crystallise or unmix.", "cell": "Number 1 of 4. One cell's values scatter about the glass's.", "atoms_in_the_cell": {"B": 16, "Co": 38, "Ni": 46}, "structure": {"method": "A learned potential's quench, relaxed in r²SCAN by VASP.", "cubic_cell_side_angstrom": 10.003, "positions_angstrom": {"B": [[6.24, 8.0, 0.71], [8.85, 9.93, 4.15], [4.2, 1.47, 4.22], [8.72, 3.48, 4.85], [0.08, 9.02, 8.97], [1.53, 3.2, 2.17], [4.79, 5.37, 1.26], [4.85, 1.34, 7.18], [8.19, 5.01, 9.1], [2.48, 6.6, 6.49], [7.19, 0.77, 1.66], [0.7, 7.24, 3.67], [5.39, 6.71, 7.48], [8.93, 7.5, 6.19], [7.77, 6.23, 3.31], [2.3, 3.93, 8.49]], "Co": [[4.32, 7.14, 5.6], [4.46, 5.8, 3.38], [7.09, 9.2, 2.97], [1.03, 4.94, 1.25], [4.88, 2.3, 0.42], [4.81, 9.37, 4.2], [3.0, 9.7, 8.07], [5.12, 6.36, 9.51], [0.59, 2.58, 8.23], [0.68, 6.66, 5.47], [0.13, 9.25, 0.99], [7.03, 1.59, 9.82], [1.13, 0.58, 7.08], [9.9, 9.25, 5.78], [9.67, 2.49, 0.49], [2.42, 8.7, 5.88], [7.34, 9.48, 5.43], [9.28, 4.01, 6.73], [3.66, 1.81, 2.32], [5.59, 3.78, 2.05], [1.01, 7.27, 1.77], [3.07, 4.95, 5.24], [1.77, 2.76, 6.28], [3.95, 4.31, 9.72], [9.65, 3.19, 2.88], [9.0, 0.81, 8.76], [0.43, 1.46, 4.5], [1.97, 8.32, 9.74], [3.29, 4.12, 2.02], [0.59, 9.21, 3.33], [2.74, 9.04, 1.9], [4.23, 8.44, 0.05], [2.78, 7.69, 3.81], [2.43, 2.83, 4.02], [4.86, 7.91, 2.36], [7.0, 0.67, 7.53], [1.02, 7.77, 7.6], [3.58, 7.54, 7.92]], "Ni": [[8.77, 7.79, 4.2], [3.26, 0.62, 0.34], [9.0, 0.77, 2.33], [3.31, 0.98, 6.01], [6.51, 4.29, 9.99], [4.26, 3.16, 6.32], [3.96, 5.22, 7.49], [7.77, 9.29, 0.33], [7.53, 6.79, 9.62], [8.96, 1.6, 6.46], [6.48, 6.2, 1.8], [5.77, 1.37, 5.45], [5.03, 9.25, 6.61], [6.71, 5.17, 7.72], [0.61, 4.23, 4.85], [2.12, 5.93, 9.17], [6.15, 8.36, 8.55], [5.64, 5.22, 5.55], [1.4, 5.02, 7.11], [5.45, 9.98, 1.26], [2.55, 0.28, 3.93], [1.33, 1.23, 2.01], [9.06, 6.18, 7.62], [8.11, 3.1, 8.45], [7.63, 2.73, 1.76], [7.32, 4.3, 3.58], [5.68, 2.89, 8.17], [9.59, 5.64, 3.19], [7.05, 3.34, 6.0], [6.31, 7.22, 4.15], [5.11, 0.45, 8.89], [5.9, 1.5, 3.03], [8.52, 8.61, 7.84], [9.89, 7.04, 9.71], [8.59, 4.95, 1.1], [3.27, 2.14, 8.3], [3.17, 6.52, 1.23], [2.08, 2.87, 0.26], [8.54, 7.46, 1.78], [4.88, 3.43, 4.15], [1.96, 5.54, 3.33], [1.21, 0.69, 9.49], [0.11, 4.59, 9.16], [7.92, 1.76, 4.24], [6.88, 7.36, 6.44], [8.21, 5.64, 5.34]]}}, "density": {"method": "The volume that VASP's r²SCAN gave after the learned potential's quench.", "known_error": "Against 31 measured amorphous metals it was 3% high on average, and its root-mean-square error in a change was 9%.", "g_per_cm3": 8.48}}